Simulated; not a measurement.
{"formula": "BaY2O4", "space_group": "Pnma", "property": "point defect", "of": {"defect": "O vacancy", "site": ["O", "4c", 0.0709, 0.25, 0.5742]}, "method": {"name": "DD-RSH-CAM supercell at one k-point, with the atoms relaxed from where r²SCAN left them after a search in PBEsol, and corrected for its size, with r²SCAN's changes of energy in a larger supercell of 168 atoms", "program": "VASP 6.6.1, with our DFT code for the band gap and the permittivities, and pydefect 0.10.1 for the correction", "known_error": "Seven anion vacancies' levels were 0.2 eV from measured ones on average; those tests had no larger supercell and no relaxation in the hybrid."}, "notes": ["An element's sites are numbered in the order in which the structure lists them.", "In our tests on nine oxides of Zn, Cd or main-group metals, DD-RSH-CAM's gap was always wider than the measured one, by 0.7 eV on average. So this gap may be too wide, and levels may lie nearer one edge or both than is given.", "The remaining notes are on the crystal's structure and ground state.", "The gap in r²SCAN is typically 20 to 30% too narrow, by our tests."], "caution": "Some of these results are doubtful; see the notes after them.", "values": {"host_band_gap_eV": 6.17, "stable_charges": [2, 1, 0], "further_charges_may_be_stable": true, "transition_levels": [{"charges": "+2/+1", "above_valence_band_eV": 3.96, "below_conduction_band_eV": 2.21}, {"charges": "+1/0", "above_valence_band_eV": 5.16, "below_conduction_band_eV": 1.01}], "capture_of_a_carrier": {"charge_before": 1, "captures": "hole", "zero_phonon_line_eV": 3.96, "relaxation_energy_eV": 0.96, "mean_phonon_energy_meV": 49, "huang_rhys_factor": 19.7, "classical_barrier_to_nonradiative_capture_eV": 2.34, "emission_peak_if_radiative_eV": 3.0, "emission_width_at_300_K_eV": 0.59}}, "structure": {"cell": {"a": 10.412, "b": 3.455, "c": 12.127}, "sites": [["Ba", "4c", 0.2468, 0.25, 0.1491], ["Y", "4c", 0.0735, 0.25, 0.3889], ["Y", "4c", 0.078, 0.25, 0.8911], ["O", "4c", 0.0709, 0.25, 0.5742], ["O", "4c", 0.2906, 0.25, 0.8405], ["O", "4c", 0.384, 0.25, 0.5183], ["O", "4c", 0.4813, 0.25, 0.283]], "relaxed_in": "r²SCAN", "starting_structure": "a calculated one from the Materials Project"}, "ground_state": {"method": "r²SCAN", "program": "our DFT code", "energy_above_hull_meV_per_atom": 0, "magnetic_order": "none"}, "notes_on_the_results": {"notes": ["Charges from +2 to 0 were calculated, in a supercell of 84 atoms whose images lie 10.4 Å apart. There, at one mean-value k-point, away from Γ, VASP relaxed 16 defect structures with PBEsol, and then, with r²SCAN, the best at each charge that the defect held. A relaxation stops, often at its first step in the second functional, once it is predicted to gain under 4 meV more in the first or 8 meV in the second, and that gain is counted. One that runs out of steps may have up to 50 meV left. The size correction (after Kumagai and Oba) uses a static permittivity of 17.5 to 18.7 by axis. Each of three sites of O had its own search through the charges. The numbers here are for the site O1, on which the defect costs least in r²SCAN, to within 0.1 eV, in mid-gap. Of the four sites that O has, only three were calculated.", "VASP then relaxed the perfect cell and three of the defect's structures in DD-RSH-CAM, on the same lattice. The perfect cell's atoms moved by up to 0.04 Å, which gained 0.11 eV, and the defect's structures were given the same moves beforehand. The valence-band top is the perfect cell's highest level, moved by r²SCAN's step from its k-point to the true top. The gap of 6.17 eV is DD-RSH-CAM's by our DFT code on r²SCAN's structure, plus the 0.01 eV by which relaxing widened it at the cell's k-point. DD-RSH-CAM's share of exact exchange falls from 100% at short range to 25% at long range, which is the inverse of the crystal's electronic permittivity, and is half way between at 0.3 Å.", "With r²SCAN, VASP also relaxed the states that are stable or nearly so in a larger supercell, of 168 atoms whose images lie 14.7 Å apart, and corrected them likewise. That changed their energies by −0.11 eV at +2, −0.04 eV at +1 and 0.00 eV at 0. DD-RSH-CAM wasn't run in that cell, and its energies at those charges are given the same changes.", "As the Fermi level rises through the gap, the defect's charge goes from +2 to +1, then 0. (+2/+1) lies 3.96 eV above the valence-band top and 2.21 eV below the conduction-band bottom. (+1/0) lies 5.16 eV above the valence-band top and 1.01 eV below the conduction-band bottom. No negative state was found to be stable in the gap.", "Counting from the valence-band top, the study from r²SCAN's energies, in HSE06's gap of 4.8 eV, has (+2/+1) at 3.07 eV; (+1/0) at 4.26 eV. That puts (+2/+1) 1.77 eV and (+1/0) 0.58 eV below HSE06's conduction-band bottom.", "At a charge of +2, its 3 nearest Y (at first 2.24 to 2.32 Å away) move about 0.25 Å outwards. At a charge of +1, with one unpaired electron and 77% of the atoms' spin on three Y and two Ba, its 3 nearest Y (at first 2.24 to 2.32 Å away) move about 0.15 Å outwards. At a charge of 0, its 3 nearest Y (at first 2.24 to 2.32 Å away) move about 0.05 Å outwards.", "The defect's own relaxation in DD-RSH-CAM gained 0.02 eV at +2, 0.05 eV at +1 and 0.04 eV at 0.", "At a charge of +1 the defect can capture a hole from the valence-band top, which frees 3.96 eV. The atoms then move, by 2.5 amu^½ Å in mass-weighted distance, and give 0.96 eV to phonons, so the emission peaks at 3.00 eV. Of that relaxation, 0.32 eV is the correction for the cell's size, mostly for the ions' polarisation beyond it. The motion and its forces are only those within the cell. By the forces that set off that motion, the phonons' mean energy is 49 meV, and so the Huang–Rhys factor is 20. That makes the band 0.51 eV wide at half its height in the cold, and 0.59 eV at 300 K. The two states' parabolas cross 2.3 eV up, which is the classical barrier to capture without light. Any error in DD-RSH-CAM's gap passes into these energies. Stiff modes rule the phonons' mean energy, so the Huang–Rhys factor is a lower bound. This hybrid's light wasn't checked against measurement.", "No run was made at a negative charge, since the search stops where PBEsol shows no level of the defect's own for more electrons, so such a state isn't ruled out.", "The levels on the other sites are only for information, and are from r²SCAN's energies in the first supercell, counted from HSE06's valence-band top. On O3 it costs 0.12 eV more in mid-gap, and has (+2/+1) at 2.86 eV; (+1/0) at 4.19 eV. On O2 it costs 0.92 eV more in mid-gap, and has (+2/+1) at 2.42 eV; (+1/0) at 3.87 eV. Another site is within 0.1 eV of the cheapest somewhere in the gap, and its donor and deepest levels may differ from the reported site's by over 0.25 eV, so the real crystal may have both sites' levels.", "The remaining notes are on the crystal's structure and ground state.", "Learned potentials relaxed some other structures of this formula and put them higher, and DFT didn't calculate them, so one may still be lower."]}, "run_times": {"this_property": ["Our DFT code, r²SCAN DFPT permittivity and Born charges with their ground state (28 atoms, 24 k-points, further k-points of its own for the field's response): 86 s on 4 vCPUs (Intel Xeon 6975P-C).", "Our DFT code, RPA@r²SCAN dielectric matrix at one q-point with its ground state (28 atoms, 3 k-points, 1,820 empty bands, 150 eV screening cutoff): 50 s on 16 vCPUs (AMD EPYC).", "Our DFT code, DD-RSH-CAM single point (28 atoms, 12 k-points): 3.8 min on 16 vCPUs (Intel Xeon).", "Our DFT code, DD-RSH-CAM's screened stand-in single point with band energies (28 atoms, 12 k-points, bands at 4 k-points): 1.9 min on 16 vCPUs (AMD EPYC).", "Our DFT code, r²SCAN single point (28 atoms, 24 k-points): 22 s on 4 vCPUs (Intel Xeon 6975P-C).", "Our DFT code, HSE06 single point with band energies (28 atoms, 12 k-points, bands at 4 k-points): 2.0 min on 16 vCPUs (AMD EPYC).", "Our DFT code, r²SCAN single point with band energies (28 atoms, 48 k-points, bands at 4 k-points): 22 s on 4 vCPUs (Intel Xeon 6975P-C).", "Our DFT code, r²SCAN DFPT Γ-point phonons, permittivity and Born charges with their ground state (28 atoms, 24 k-points, further k-points of its own for the field's response): 56 s on 16 vCPUs (AMD EPYC).", "pydefect, finite-size charge corrections, 22 runs: 2 to 4 s each on 4 vCPUs, summing to 57 s.", "Its runs, timed or not, include those on the perfect crystal, and the semilocal search for the defect's structures."]}}